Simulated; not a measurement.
{"formula": "PtO2(O2)", "space_group": "C2/m", "property": "altermagnetism and spin splitting", "method": {"name": "r²SCAN+rVV10", "program": "dft", "known_error": "Its classing of a given order agreed with a second analysis for all 137 antiferromagnets in our tests, so it is as sure as the calculated order and structure."}, "notes": ["The values leave out spin–orbit coupling.", "The remaining notes are on the crystal's structure and ground state.", "Where the moments lie on non-metals, the gap in r²SCAN+rVV10 can be far narrower than a hybrid functional's.", "r²SCAN+rVV10 can choose the wrong magnetic order, or give one to a crystal that really has none."], "caution": "The crystal's structure or ground state is in some doubt; see the notes after the results.", "structure": {"cell": {"a": 5.393, "b": 3.108, "c": 8.549, "beta": 113.76}, "sites": [["Pt", "2a", 0, 0, 0], ["O", "4i", 0.0699, 0, 0.5751], ["O", "4i", 0.4098, 0, 0.12]], "relaxed_in": "r²SCAN+rVV10", "starting_structure": "a calculated one from the Alexandria database"}, "values": {"is_altermagnet": false, "largest_spin_moment_within_a_sphere_μB": 0.56}, "ground_state": {"method": "r²SCAN+rVV10", "program": "dft", "energy_above_hull_meV_per_atom": 56, "magnetic_order": "antiferromagnetic"}, "notes_on_the_results": {"notes": ["In the calculated order, spins are parallel out to 1.20 Å, and opposed in 2/3 of the O1–O1 pairs at 3.11 Å and in half at 3.14 Å. An element's sites are numbered as they come in the structure. The real crystal's pattern can be another.", "It isn't an altermagnet, since a translation takes one spin's atoms to the other's, which makes the two spins' bands the same at every k-point. None of the orders that were searched is one.", "The remaining notes are on the crystal's structure and ground state.", "In its magnetic order, a distortion strains the crystal by up to 1.1% and shifts atoms by up to 0.06 Å, which is averaged out in the structure that is given."]}}